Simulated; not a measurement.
{"formula": "KSrBi", "space_group": "Pnma", "property": "refractive index and optical absorption", "method": {"name": "r²SCAN+rVV10 by independent particles, moved to HSE06's gap, without excitons, local fields, phonons or spin–orbit coupling", "program": "dft", "known_error": "In our tests on 54 crystals with direct gaps over 1.2 eV, it missed the refractive index measured below the gap by 3% on average, while Abbe numbers were about a quarter too high, and absorption near the edge was often only half the measured."}, "notes": ["If p, d or f levels of Bi form a band edge, spin–orbit coupling mixes them, which can shrink the spread between polarisations.", "The onsets share the error of HSE06's gap. In our tests on 56 compounds of Tl, Pb or Bi, HSE06 without spin–orbit coupling missed the measured gap by 0.5 eV on average, and was usually too wide.", "The remaining notes are on the crystal's structure and ground state.", "Without spin–orbit coupling, the gap in r²SCAN+rVV10 of a compound of Pb, Bi or Po can be far wider than the real one, as it is in PbTe and Bi₂Te₃.", "With spin–orbit coupling a gap in r²SCAN+rVV10 is usually too narrow, so it needn't be nearer the real one than the gap without."], "caution": "Some of these results are doubtful; see the notes after them.", "structure": {"cell": {"a": 8.99, "b": 5.53, "c": 9.904}, "sites": [["K", "4c", 0.0137, 0.25, 0.1786], ["Sr", "4c", 0.1543, 0.25, 0.5811], ["Bi", "4c", 0.2782, 0.25, 0.8992]], "relaxed_in": "r²SCAN+rVV10", "starting_structure": "a calculated one from the Open Quantum Materials Database"}, "values": {"refractive_index_at_long_wavelengths": 2.72, "electronic_permittivity": 7.42, "refractive_index_at_589_nm": 3.39, "refractive_index_at_589_nm_by_polarisation": {"along a": 3.42, "along b": 3.33, "along c": 3.42}, "birefringence_at_long_wavelengths": 0.067, "birefringence_at_589_nm": 0.092, "abbe_number": null, "onset_of_direct_absorption_at_1_per_μm_eV": 1.43, "onset_above_band_gap_eV": 0.15, "onset_of_direct_absorption_at_10_per_μm_eV": 2.36, "direct_absorption_at_589_nm_per_μm": 5.5, "efficiency_of_an_ideal_solar_cell_0.5_μm_thick_by_direct_absorption_percent": 28.7}, "ground_state": {"method": "r²SCAN+rVV10", "program": "dft", "energy_above_hull_meV_per_atom": 0, "magnetic_order": "none"}, "notes_on_the_results": {"notes": ["Every transition is moved up by 0.03 eV, which makes the least direct gap 1.28 eV, as in HSE06. That is also its band gap, to within 0.02 eV.", "The transition across r²SCAN+rVV10's least direct gap, at Γ, is allowed: its Kane energy 2|p|²/m is 2.84 eV, as a mean over polarisations (8.5 along a, 0.00 along b and 0.00 along c).", "Some polarisation reaches 1 per μm at 1.30 eV, and at 1.63 eV all of them do, a spread of 0.33 eV. By axis, it is first reached at 1.30 eV along a, 1.57 eV along b and 1.63 eV along c.", "Up to 8 eV, the mean ε₂, smoothed by 0.1 eV, has a peak of 17 at 3.1 eV.", "Light of 589 nm lies above the direct gap, so the index there is the real part of a complex one, which we haven't tested and which can change fast with the wavelength. The mean index rises by 0.8451 from 656 to 486 nm, for an Abbe number of 2.8, which doesn't count, since the crystal absorbs at or near those wavelengths.", "Sunlight (AM1.5G) offers 36.6 mA/cm² above the band gap of 1.27 eV, of which a film 500 nm thick on a mirror, with no reflection at its front, absorbs 32.0. With only the radiative loss of a perfect absorber with that gap, a film's efficiency would be 28.7%.", "Spin–orbit coupling, which is left out, narrows the least direct gap by 0.36 eV, and may move the onsets by as much. The absorption at 589 nm could then be much stronger. A solar cell's efficiency could be far from this one."]}, "run_times": {"this_property": ["HSE06 single point with band energies (12 atoms, 45 k-points, bands at 8 k-points): 30 s on 32 vCPUs (Intel Xeon).", "r²SCAN+rVV10 single point with independent-particle optics (12 atoms, 54 k-points, 170 bands, k·p interpolation between the k-points): 3.2 min on 4 vCPUs (Intel Xeon).", "r²SCAN+rVV10 single point with independent-particle optics (12 atoms, 54 k-points, 1 k-point for the optics, 42 empty bands): 1.7 min on 4 vCPUs (Intel Xeon).", "Together these used 36 vCPU-minutes."]}}